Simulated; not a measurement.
{"formula": "CdSbS2Br", "space_group": "C2/m", "property": "Mössbauer parameters", "of": {"nucleus": "121Sb"}, "method": {"name": "r²SCAN", "program": "dft", "known_error": "In our tests its isomer shifts missed 16 measured ones by 0.5 mm/s on average, and its quadrupole couplings missed 83 measured ones of various elements, three of them Sb's, by 10% in the median."}, "notes": ["The parameters are for atoms at rest. Velocities are for the γ ray of 37.13 keV. The coupling is eQVzz, for the ground level's tabulated quadrupole moment Q of −543 mb (Stone, IAEA, INDC(NDS)-0833, 2021).", "The isomer shift is against InSb, from the density at the nucleus by a straight line that is fitted to the measured shifts of 16 sites. In our tests that line put InSb itself at +0.47 mm/s, and not at zero. How well it ranks similar crystals hasn't been tested.", "Spin–orbit coupling is left out, which can move the gradients at and beside Sb. In our tests it moved some heavy elements' by next to nothing, and Bi's in Bi₂Se₃ by over half.", "The remaining notes are on the crystal's structure and ground state.", "The gap in r²SCAN is typically 20 to 30% too narrow, by our tests."], "values": {"sites": {"Sb": {"isomer_shift_mm_per_s": -6.42, "quadrupole_coupling_mm_per_s": 10.27, "Vzz_1e21_V_per_m2": -23.4, "asymmetry": 0.09, "Vzz_axis": "at 23° to its shortest bond (to S)"}}}, "structure": {"cell": {"a": 13.068, "b": 3.941, "c": 9.822, "beta": 91.62}, "sites": [["Cd", "2a", 0, 0, 0], ["Cd", "2c", 0, 0, 0.5], ["Sb", "4i", 0.2886, 0, 0.1847], ["S", "4i", 0.0839, 0, 0.7609], ["S", "4i", 0.3548, 0, 0.9505], ["Br", "4i", 0.3662, 0, 0.5741]], "relaxed_in": "r²SCAN", "starting_structure": "a measured one from the Crystallography Open Database"}, "ground_state": {"method": "r²SCAN", "program": "dft", "energy_above_hull_meV_per_atom": 0, "magnetic_order": "none"}, "notes_on_the_results": {"notes": ["By Löwdin's projections, Sb's valence shell holds 1.88 s and 2.32 p electrons, of which the p orbital along the axis of Vzz holds 0.88 electrons, and the two across it 0.72 each on average. These counts move charge from anions to cations, so they compare only between sites with like neighbours, and to about 0.03 electron. In our tests an imbalance of under 0.2 electron followed the gradient poorly. In a few test crystals an s electron was worth about −19 mm/s of shift, and a p electron +1."]}, "run_times": {"this_property": ["r²SCAN single point with electric field gradients (10 atoms, 160 k-points): 14 s on 4 vCPUs (AMD EPYC).", "r²SCAN single point (10 atoms, 160 k-points): 20 s on 4 vCPUs (AMD EPYC).", "Together these used 2.3 vCPU-minutes."]}}